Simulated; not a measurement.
{"formula": "SrTiN2", "space_group": "P4/nmm", "property": "self-trapping of a carrier as a small polaron", "of": {"carrier": "hole"}, "method": {"name": "r²SCAN supercell at one k-point, searched from several distortions in PBEsol, with the carrier's self-interaction avoided by taking its energy from an orbital of the distorted, neutral cell and its forces from a run with a twentieth of it", "program": "VASP 6.6.1, with our DFT code for the permittivities", "known_error": "In 34 cases in oxides and halides, of which only three were free holes, it agreed with measurement on whether a carrier traps itself."}, "notes": ["A starting distortion around a single atom was calculated for N, and for no other element.", "The remaining notes are on the crystal's structure and ground state.", "The gap in r²SCAN is typically 20 to 30% too narrow, by our tests."], "values": {"trapping_energy_eV": 0.0}, "structure": {"origin_choice": 2, "cell": {"a": 3.879, "c": 7.706}, "sites": [["Sr", "2c", 0.25, 0.25, 0.3382], ["Ti", "2c", 0.25, 0.25, 0.9133], ["N", "2a", 0.75, 0.25, 0], ["N", "2c", 0.25, 0.25, 0.6765]], "relaxed_in": "r²SCAN", "starting_structure": "a calculated one from the Materials Project"}, "ground_state": {"method": "r²SCAN", "program": "our DFT code", "energy_above_hull_meV_per_atom": 0, "magnetic_order": "none"}, "notes_on_the_results": {"notes": ["The supercell has 64 atoms, and its images lie 10.9 Å apart. In that cell, at one mean-value k-point, away from Γ, VASP relaxed two starting distortions with PBEsol, in which none bound the hole, and then the likeliest of them with r²SCAN. In r²SCAN, at that k-point, the undistorted cell's highest filled orbital is 89% on N and 8% on Ti, counting only what lies within spheres about the atoms.", "No self-trapped hole was found. From the likeliest starting structure it spread too far to count as localised in both functionals, even when the forces that it exerts on the atoms were artificially increased. So the trapping energy is given as 0. A large polaron, wider than the cell, isn't ruled out."]}, "run_times": {"this_property": ["Our DFT code, r²SCAN single point (8 atoms, 72 k-points): 4 s on 4 vCPUs (AMD EPYC).", "Our DFT code, r²SCAN DFPT Γ-point phonons, permittivity and Born charges with their ground state (8 atoms, 192 k-points, further k-points of its own for the field's response): 53 s on 4 vCPUs (Intel Xeon 6975P-C).", "pydefect, finite-size charge corrections, 2 runs: 2 s each on 4 vCPUs (AMD EPYC)."]}}